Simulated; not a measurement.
{"formula": "BeH2", "space_group": "Ibam", "property": "relaxed structure and ground state", "method": {"name": "rVV10", "program": "VASP 6.6.1", "in_general": "The crystal is relaxed with density functional theory in VASP, a plane-wave PAW code, using rVV10, a nonlocal van der Waals functional, with spin. DFT starts from a learned potential's guess (PET-MAD or PET-OMat) where that lies near the starting structure, and from the starting structure too where the guess goes far. A few collinear magnetic orders are tried wherever a moment survives, and the relaxation keeps the starting symmetry unless such an order lowers it. All this is at 0 K, for perfectly ordered crystals, without zero-point energy, spin–orbit coupling or a Hubbard U. VASP gives the energies, forces and stresses, and our own optimiser moves the atoms and the cell, with the stress corrected for the finite cutoff."}, "values": {"volume_Å3_per_atom": 7.9, "density_g_per_cm3": 0.77, "formation_energy_eV_per_atom": -0.119, "band_gap_eV": 5.69, "least_direct_gap_eV": 5.69, "magnetic_order": "none"}, "structure": {"cell": {"a": 4.117, "b": 9.033, "c": 7.643}, "sites": [["Be", "4a", 0, 0, 0.25], ["Be", "8j", 0.1263, 0.1676, 0], ["H", "8j", 0.2157, 0.8079, 0], ["H", "16k", 0.2245, 0.0874, 0.1517]], "relaxed_in": "rVV10", "starting_structure": "a measured one from the Crystallography Open Database", "before_relaxation": {"space_group": "Ibam", "cell": {"a": 4.16, "b": 9.082, "c": 7.707}, "sites": [["Be", "4a", 0, 0, 0.25], ["Be", "8j", 0.1253, 0.1699, 0], ["H", "8j", 0.2177, 0.8055, 0], ["H", "16k", 0.1949, 0.0895, 0.1515]]}}, "measured": ["Measured at an unlisted temperature: a = 4.160 Å, b = 9.082 Å and c = 7.707 Å (Smith et al., Solid State Communications 67, 491, 1988; COD 1540992). The relaxed volume is 2.4% smaller. In the measured cell, the relaxed fractional coordinates put every atom but H within 0.03 Å of its measured place, and every H within 0.13 Å. A measured place of H is often rough, above all where it was found with X-rays, which hardly see H and put it too near the atom that it is bonded to."], "notes_on_the_results": {"notes": ["Relaxed BeH₂: space group Ibam, 18 atoms in the primitive cell, 7.90 Å³ per atom, 0.77 g/cm³", "Neighbours: Be1 has 4 H at 1.43 Å [BeH₄ tetrahedron, angles 99 to 117°]. Be2 has 4 H (1 at 1.42 and 3 at 1.43 Å) [BeH₄ tetrahedron]. H1 has 2 Be at 1.42 and 1.43 Å (126° apart). H2 has 2 Be at 1.43 Å (122° apart). The shortest Be–Be distance is 2.49 Å.", "Formation energy: −0.119 eV per atom, from hcp Be (space group P6_3/mmc) and H₂ molecules.", "Magnetism: no moments survive from a start with parallel spins.", "Band gap (rVV10): 5.69 eV, direct, at the zone-boundary point k = (0, 1, 0). Here k is in the reciprocal axes of the conventional cell."]}, "run_times": {"this_calculation": ["VASP, rVV10 single point, 2 runs (18 atoms): 19 s (45 k-points, spin-polarised, light settings) and 22 s (144 k-points) on 32 vCPUs (AMD EPYC).", "The learned potential PET-OMat, finite-difference Hessian to precondition DFT's relaxation (18 atoms): 9 s on 4 vCPUs (AMD EPYC).", "VASP, rVV10 relaxation (18 atoms, 45 k-points, 3 steps): 44 s on 32 vCPUs (AMD EPYC).", "VASP, rVV10 single point with band energies (18 atoms, 81 k-points, bands at 113 k-points): 41 s on 32 vCPUs (AMD EPYC).", "Together these used 68 vCPU-minutes."]}}